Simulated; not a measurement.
{"material": "amorphous Pr₀.₇Be₀.₃O₁.₃₅ on InGaAs₂", "family": "amorphous insulators on silicon, germanium and other cubic channels", "design": {"channel": "InGaAs2", "host": "Pr", "guest": "Be", "share": 0.3, "nitrogen": 0}, "what": "band alignment of amorphous Pr₀.₇Be₀.₃O₁.₃₅ and InGaAs₂(001), as the mean of 10 stacks", "method": "A stack is periodic, with two abrupt interfaces on InGaAs₂(001), and has no native oxide, interlayer, hydrogen or fixed charge. Both of the channel's faces end in Ga and In. The insulator has just enough extra anions to take the electrons of the faces' cut bonds. The channel is an unstrained, ordered cell of eight atoms, and not a random alloy. The insulator was melted and quenched between the faces by the learned potential PET-MAD, with every mass set to 25 u, under restraints that keep the channel whole, its back bonds free of anions, the anions apart and the film unpolarised. Then r²SCAN relaxed it for up to about eight steps at one k-point, with the channel's inner planes held, and lined up the two sides by the potentials at their atoms. The insulator's edges are medians over 6 cells of the glass alone, which PET-MAD quenched and r²SCAN relaxed. They are from PBE0 with 1/ε∞ of exact exchange, in one snapshot of PET-MAD's zero-point and 300 K vibrations. The channel's edges are HSE06's at r²SCAN's lattice, with the valence edge raised as spin–orbit coupling raises r²SCAN's. The code is our DFT code, but for the channel's lattice and spin–orbit shift and the glass's ε∞, which are VASP's. The optical permittivity is from r²SCAN in VASP.", "check_against_measurements": {"summary": "This method failed its check, against internal photoemission from one group on 12 channels and photoemission from seven groups on silicon. Between channels, a change in the insulator's conduction edge over the channel's valence edge was 0.68 eV off (root mean square), where 0.5 was allowed and predicting no change gives 0.70. A change of insulator was 0.69 eV off for electrons, against 0.64, and 0.87 for holes, against 0.92. Without silica, both were about twice as far off as predicting no change. Against internal photoemission, the conduction edges of insulators other than silica lay 0.5 eV too low on silicon, on average, and 0.5 eV too high on germanium. Barriers for holes were 0.7 eV too high on average, and Al₂O₃'s and HfO₂'s on silicon 0.9 to 2.3 eV too high. Nine of the alloy channels weren't compared, SiGe among them. The channel's gap, which the barrier for electrons subtracts, is unchecked, as are the density, the permittivity and the bonds.", "properties": {}}, "known_limit": "Where our DFT code holds a lanthanide's 4f shell in the core, it uses pslibrary's PAW files with an added f projector. That projector was set by agreement with VASP, so a repeat in VASP isn't wholly independent.", "caveats": ["The potential feels no long-range field, and it sets where the ions near the interface end up, and so the interface's dipole. Melting eight pairs again in r²SCAN moved their mean barriers by up to 0.7 eV, and the standard errors leave that out.", "A stack has a gap if r²SCAN gives it over 0.3 eV at its one k-point. The others are averaged in, and the mean is unsound if they are the majority.", "The learned potential treated Pr as La. DFT has Pr with its 4f shell in the core, so the edges leave out any 4f levels.", "By our own rule, a cell is partly crystallised if its cations' strongest Bragg peak is over half a perfect crystal's. Glassy ones have 0.15 to 0.4 of it, and some lie between.", "The hybrid's gaps of these glasses can miss those of real films by about 2 eV either way. Silica's is 9.9 eV against a measured 8.9 (Afanas'ev and Stesmans, 2000)."], "percent_of_stacks_with_a_gap": 90.0, "channel_gap_ev": 0.52, "values": {"electron_barrier_ev": 2.903, "hole_barrier_ev": 2.051, "insulator_gap_ev": 5.475, "density_g_cm3": 5.92, "optical_permittivity": 3.983}, "standard_errors_of_sampling": {"electron_barrier_ev": 0.076, "hole_barrier_ev": 0.06, "insulator_gap_ev": 0.06, "density_g_cm3": 0.029, "optical_permittivity": 0.019}, "standard_deviation_between_stacks_ev": 0.165, "with_the_glass_edges_from": {"r2scan": {"electron_barrier_ev": 2.32, "hole_barrier_ev": 1.101}, "hse06": {"electron_barrier_ev": 2.602, "hole_barrier_ev": 1.786}, "dielectric_dependent_pbe0_at_rest": {"electron_barrier_ev": 2.946, "hole_barrier_ev": 2.179}}, "partly_crystallised_but_counted_with_the_rest": {"stacks": "0 of 10", "cells_of_the_glass": "0 of 6"}, "definitions": "The barrier for holes is the channel's valence edge less the insulator's, and that for electrons is the insulator's conduction edge less the channel's. By our own rule, the glass's valence edge passes over one filled level for every 20 anions, which in oxides usually puts it 0.2 to 0.7 eV under the highest, and with nitrogen can put it further. Its conduction edge passes over up to as many empty levels that are spread over fewer than ten atoms.", "run_times": ["r²SCAN and HSE06 on the channel's crystal in our DFT code (8 atoms): 279 s on 16 vCPUs (AMD EPYC).", "melt, quench and vibrations of the glass with PET-MAD, 6 runs (101 atoms): 842 to 1,648 s each on 4 vCPUs (AMD EPYC, Intel Xeon).", "r²SCAN relaxation of the glass in our DFT code, 6 runs (101 atoms): 229 to 1,074 s each on 16 vCPUs (AMD EPYC, Intel Xeon).", "levels of the glass in our DFT code, once with HSE06 and twice with dielectric-dependent PBE0, 6 runs (101 atoms): 242 to 368 s each on 16 vCPUs (Intel Xeon).", "melt and quench of the insulator on the channel with PET-MAD, 10 runs (241 atoms): 451 to 1,499 s each on 16 vCPUs (AMD EPYC, Intel Xeon).", "r²SCAN relaxation of the stack in our DFT code, 10 runs (241 atoms): 397 to 1,358 s each on 16 vCPUs (AMD EPYC, Intel Xeon)."]}